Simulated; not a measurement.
{"formula": "BaCuInF7", "space_group": "C2/c", "property": "lattice thermal conductivity", "of": {"temperature_K": 600}, "method": {"name": "the phonons' Boltzmann equation with three-phonon, four-phonon and isotope scattering but none by spins, and wave-like tunnelling between branches, on forces from r²SCAN", "program": "The DFT code, phono3py 4.13 and FourPhonon 1.3, with our own scripts for the force constants", "known_error": "In our tests near 300 K, some in PBEsol, crystals that were too anharmonic for this method or had imaginary modes came out at 0.3 to 4 times the measured value."}, "notes": ["The crystal is taken as perfectly ordered, and any mixing of its elements on one kind of site, as in a solid solution, would usually lower the conductivity, and greatly if their masses differ widely.", "The forces are those of the antiferromagnetic state that was calculated, at 0 K. Heat that the spins carry is left out, and so is their scattering of phonons. That scattering would lower the lattice's part, above all where the spins are disordered. In our test at 300 K, MnF₂, MnO and MnTe, and NiO and Fe₂O₃ with a U, came out at 0.7 to 1.4 times their measured conductivities, but Cr₂O₃ at 3.4 times.", "An element's sites are numbered in the order in which the structure lists them.", "Wavevectors q are in the reciprocal axes of the conventional cell.", "The remaining notes are on the crystal's structure and ground state.", "r²SCAN can choose the wrong magnetic order, or give one to a crystal that really has none."], "caution": "Some of these results are doubtful; see the notes after them.", "structure": {"cell": {"a": 9.583, "b": 9.581, "c": 7.747, "beta": 126.76}, "sites": [["Ba", "4e", 0, 0.3882, 0.25], ["Cu", "4c", 0.25, 0.25, 0], ["In", "4a", 0, 0, 0], ["F", "4e", 0, 0.9019, 0.25], ["F", "8f", 0.116, 0.3848, 0.0101], ["F", "8f", 0.1428, 0.1532, 0.4962], ["F", "8f", 0.2255, 0.1233, 0.1797]], "relaxed_in": "r²SCAN", "starting_structure": "a calculated one from the Materials Project"}, "values": {"conductivity_W_per_m_K": null}, "ground_state": {"method": "r²SCAN", "program": "dft", "energy_above_hull_meV_per_atom": 9, "magnetic_order": "antiferromagnetic", "kind_of_order_is_decided_in_this_method": false}, "notes_on_the_results": {"notes": ["The conductivity isn't settled, since in displacements as large as thermal motion's at 600 K the cubic forces are 31.3% of the harmonic ones, and we trust force constants of the lattice at rest only up to 30%. The fitted force constants give no imaginary phonon.", "Its phonons' widths are on average 10.4% of their frequencies, where we trust this perturbation theory only up to 8%. The solution itself came to 1.01 W/(m K), as a mean over directions. That and the figures below may be far off, and count as no values. In our tests, crystals that were too anharmonic mostly came out at 0.4 to 0.9 times their measured conductivities, but CuI at 4 times. The force constants were fitted to the forces in 36 randomly displaced supercells, with Born charges found by perturbation theory with PBEsol+U, on the crystal as relaxed in that, with a U of 7 eV on Cu.", "By direction, the solution came to 1.19 W/(m K) along a, 1.10 along b and 1.09 along c, and its principal values are 0.68, 1.10 and 1.26. The lowest lies 20° from the normal to a and b.", "The heat capacity is 2.80 MJ/(m³ K). In displacements as large as classical thermal motion's, the cubic forces are 31% of the harmonic ones. The strongest bonds set that figure, which says little of a loosely held atom. Over all the modes, most of which carry little heat, the phonons' widths are on average 10.4% of their frequencies. Four-phonon collisions make 29% of the scattering of those that carry the heat.", "Half of the heat is carried by phonons below 42 cm⁻¹, and nine tenths below 182, in a spectrum that reaches 562. Half is carried by free paths of over 5.0 nm, in modes that hold 0.64% of the heat capacity. Half is carried by phonons that are faster than 2.0 km/s, and half by those that live longer than 2.3 ps. These medians follow whichever modes still carry the heat, so more scattering can raise them.", "By frequency, in steps of 50 cm⁻¹ from zero, the shares of the heat are 62, 21, 5, 2, 2, 1, 1 and 1%, with 4% above 400. By branch, counted from the lowest at each wavevector, the first 6 carry 19, 27, 21, 2, 2 and 2%, and the other 54 together 26%.", "These are the 8 modes with the largest shares of the heat on this mesh of 350 wavevectors, each with its number of equivalent wavevectors, its frequency, speed and lifetime, and their joint share: branch 3 at q = (0, 0, 1/7), ×2, 25 cm⁻¹, 3.7 km/s, 8.4 ps, 3.5%; branch 2 at q = (0, 1/5, 0), ×2, 17 cm⁻¹, 2.4 km/s, 20 ps, 3.3%; branch 3 at q = (1/5, 1/5, −1/7), ×4, 47 cm⁻¹, 4.3 km/s, 3.4 ps, 3.2%; branch 2 at q = (1/5, 0, −1/7), ×2, 18 cm⁻¹, 2.4 km/s, 19 ps, 3.2%; branch 3 at q = (1/5, 0, −1/7), ×2, 36 cm⁻¹, 4.6 km/s, 3.9 ps, 2.5%; branch 3 at q = (0, 1/5, 0), ×2, 33 cm⁻¹, 4.6 km/s, 3.8 ps, 2.3%; branch 3 at q = (0, 1/5, 1/7), ×4, 42 cm⁻¹, 4.0 km/s, 2.3 ps, 1.9%; branch 2 at q = (0, 1/5, 1/7), ×4, 24 cm⁻¹, 2.2 km/s, 7.0 ps, 1.7%. The modes nearest Γ also stand for the longer waves that the mesh misses, so their shares, and those of the lowest frequencies, depend on the mesh. The four-phonon rates are sampled at random, so the lifetime and share of a mode that is scattered mostly that way can be far off.", "It would be 23% higher without four-phonon scattering, the same with one isotope of each element, and the same by relaxation times, which treat every collision as resisting the flow. Tunnelling between modes gives 51% of it, or 0.51 W/(m K), which is left out of the shares of the heat above. Our own correction for the longest sound waves, which phono3py's mesh samples poorly, gives 8% of the conductivity. In grains of 100 nm, whose walls scatter every phonon, it is 0.96 W/(m K), or 95% as much. That includes 0.51 W/(m K) of tunnelling, which was calculated again with the walls' scattering added to the modes' widths. Of the heat in those grains, tunnelling aside, half is carried below 46 cm⁻¹ and nine tenths below 205, and the lowest three branches carry 64%. With tunnelling, the conductivity within such a grain is 1.13 W/(m K) along a, 1.05 along b and 1.03 along c. Tunnelling isn't calculated again for the mean values without four-phonon scattering and with one isotope of each element, but is held at 0.51 W/(m K).", "By the fitted force constants, the lowest optical mode at Γ is 62 cm⁻¹, moving the atoms mostly along c, with 51% of its kinetic energy on In, 29% on Ba and 16% on F; and the lowest mode of the waves that double the cell, at q = (0, 0, 1/2), is 39 cm⁻¹, with 55% of its kinetic energy on Ba, 25% on F (12% on F4) and 14% on In. Under 40 cm⁻¹ the fit can be off by tens of cm⁻¹, and can hide a weak instability. A mode can be low because its atoms are heavy, so these shares needn't show which atom is held most loosely.", "At 600 K its phonons are strongly damped. Heat then also shifts their frequencies, which is left out, and can change the value by a third or more.", "A separate calculation of its harmonic spectrum, by frozen waves, found no imaginary mode at its own wavevectors.", "The remaining notes are on the crystal's structure and ground state.", "The magnetic order is undecided, since the lowest states are too close to rank with confidence.", "The gap depends on the order: in r²SCAN and on the same k-points, another state, with a net moment of 1.0 μB per formula unit, has a gap that is 0.13 eV narrower.", "Without a U, the gap in r²SCAN of a compound with moments on an open d shell can be several times too narrow."]}, "run_times": {"this_property": ["Drawing of randomly displaced supercells: 4 s on 4 vCPUs (AMD EPYC).", "r²SCAN single point, 40 runs (spin-polarised): from 14 s (120 atoms, 1 k-point) to 3.0 min (200 atoms, 6 k-points) on 16 vCPUs (AMD EPYC), summing to 36 min.", "PBEsol+U single point, 2 runs (40 atoms, 16 k-points, spin-polarised): 19 to 39 s each on 4 vCPUs.", "PBEsol+U single point (40 atoms, 72 k-points, spin-polarised): 35 s on 16 vCPUs (AMD EPYC).", "PBEsol+U search for the lowest filling of the orbitals (40 atoms, 6 k-points, spin-polarised, light settings): 55 s on 4 vCPUs (AMD EPYC).", "PBEsol+U relaxation (40 atoms, 16 k-points, spin-polarised, 5 steps): 29 s on 16 vCPUs (AMD EPYC).", "PBEsol+U single point with band energies, 2 runs (40 atoms, 72 k-points, spin-polarised): 41 s (bands at 22 k-points) and 93 s (bands at 64 k-points) on 16 vCPUs (AMD EPYC).", "PBEsol+U DFPT permittivity and Born charges with their ground state (40 atoms, 16 k-points, further k-points of its own for the field's response, spin-polarised): 61 s on 16 vCPUs (AMD EPYC).", "phono3py and FourPhonon, phonon Boltzmann transport with three-phonon scattering and randomly sampled four-phonon processes, after a fit of force constants to given forces (20 atoms, 350 three-phonon q-points): 10 min on 16 vCPUs (AMD EPYC).", "Together these used 14 vCPU-hours."]}}